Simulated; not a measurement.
{"formula": "HgGa2O4", "space_group": "Fd-3m", "property": "effective masses", "method": {"name": "r²SCAN without spin–orbit coupling or phonons, as the bare bands' conductivity masses, averaged over each edge's carriers at 300 K", "program": "The DFT code and BoltzTraP2 26.3.1"}, "notes": ["The distance to the next band is the least at one k-point, among the states within 0.1 eV of the edge.", "Spin–orbit coupling on its heavy atoms can change the masses markedly.", "Coordinates of k are in the reciprocal axes of the conventional cell.", "The remaining notes are on the crystal's structure and ground state.", "The gap in r²SCAN is typically 20 to 30% too narrow, by our tests."], "caution": "Some of these results are doubtful; see the notes after them.", "values": {"electron_mass_mₑ": 0.17, "electron_density_of_states_mass_mₑ": 0.16, "effective_density_of_conduction_states_at_300_K_per_cm3": 1.7e+18, "conduction_bottom_at": "Γ", "distance_to_the_next_conduction_band_eV": 3.35, "hole_mass_mₑ": 1.6, "hole_density_of_states_mass_mₑ": 12, "effective_density_of_valence_states_at_300_K_per_cm3": 1.1e+21, "valence_top_at": "near k = (0.35, 0.35, 0)", "distance_to_the_next_valence_band_eV": 0.0}, "structure": {"origin_choice": 2, "cell": {"a": 8.693}, "sites": [["Hg", "8a", 0.125, 0.125, 0.125], ["Ga", "16d", 0.5, 0.5, 0.5], ["O", "32e", 0.2702, 0.2702, 0.2702]], "relaxed_in": "r²SCAN", "starting_structure": "a calculated one from the Materials Project"}, "ground_state": {"method": "r²SCAN", "program": "dft", "energy_above_hull_meV_per_atom": 48, "magnetic_order": "none"}, "notes_on_the_results": {"notes": ["With spin–orbit coupling the valence top is at Γ, so the holes' masses may differ from these.", "The gap of these bands, 1.16 eV, is well under HSE06's with spin–orbit coupling, 2.12, so a light band's mass is probably too light.", "The remaining notes are on the crystal's structure and ground state.", "Another structure of this formula, one from the Materials Project in space group Pnma, lies 16 meV per atom below the crystal."], "on_the_method": {"known_error": "These bands' gap is far from HSE06's, which our tests don't cover, and a light band's mass can then be off by a factor of two or more."}}, "run_times": {"this_property": ["r²SCAN single point with band energies, 2 runs (14 atoms, 4×4×4 k-mesh): 7 s (bands at 1 k-point) and 10 s (bands at 20 k-points) on 4 vCPUs (Intel Xeon).", "r²SCAN single point with band energies, 5 runs (14 atoms, 4×4×4 k-mesh): from 6 s (bands at 200 k-points) to 12 s (bands at 320 k-points) on 16 vCPUs, summing to 45 s.", "BoltzTraP2, band interpolation and Boltzmann transport (14 atoms, 7 bands, 559 irreducible k-points): 14 s on 4 vCPUs (AMD EPYC).", "Together these used 14 vCPU-minutes."]}}